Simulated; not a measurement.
{"formula": "C8H8Cl4N4Zn", "space_group": "Cmcm", "property": "refractive index and optical absorption", "method": {"name": "r²SCAN+rVV10 by independent particles, moved to HSE06's gap, without excitons, local fields, phonons or spin–orbit coupling", "program": "dft", "known_error": "In our tests on three crystals of molecules or rare-gas atoms the refractive index was 6 to 9% too high, partly because their relaxed cells are denser than the measured ones."}, "notes": ["Local fields, which are strong in a molecule or a molecular ion, would lower the index most along its bonds, and can halve the birefringence.", "The onsets rest on HSE06's gap, which is too narrow in such crystals, and leave out excitons, which lower a real edge and so take back much of that error, or reverse it. In our two tests, that gap lay 0.3 and 0.4 eV above the measured edge of absorption.", "The remaining notes are on the crystal's structure and ground state.", "In a crystal of molecules, the gap in r²SCAN+rVV10 was typically 35 to 45% narrower than by G₀W₀ in our tests."], "values": {"refractive_index_at_long_wavelengths": 1.83, "electronic_permittivity": 3.36, "refractive_index_at_589_nm": 1.89, "refractive_index_at_589_nm_by_polarisation": {"along a": 1.92, "along b": 1.93, "along c": 1.81}, "birefringence_at_long_wavelengths": 0.102, "birefringence_at_589_nm": 0.121, "abbe_number": 19, "onset_of_direct_absorption_at_1_per_μm_eV": 4.08, "onset_above_band_gap_eV": 0.08, "onset_of_direct_absorption_at_10_per_μm_eV": 4.17, "direct_absorption_at_589_nm_per_μm": 0, "efficiency_of_an_ideal_solar_cell_0.5_μm_thick_by_direct_absorption_percent": 0.0}, "structure": {"cell": {"a": 8.635, "b": 9.153, "c": 14.969}, "sites": [["Zn", "4c", 0, 0.2007, 0.25], ["C", "8e", 0.1703, 0, 0], ["C", "8f", 0, 0.2823, 0.6314], ["C", "16h", 0.082, 0.099, 0.5477], ["N", "16h", 0.1257, 0.2155, 0.6007], ["H", "8e", 0.2955, 0, 0], ["H", "8f", 0, 0.3785, 0.6728], ["H", "16h", 0.2365, 0.2404, 0.619], ["Cl", "8f", 0, 0.3358, 0.1211], ["Cl", "8g", 0.2153, 0.0628, 0.25]], "relaxed_in": "r²SCAN+rVV10", "starting_structure": "a measured one from the Crystallography Open Database"}, "ground_state": {"method": "r²SCAN+rVV10", "program": "dft", "energy_above_hull_meV_per_atom": 122, "magnetic_order": "none"}, "notes_on_the_results": {"notes": ["Every transition is moved up by 0.75 eV, which makes the least direct gap 4.07 eV, as in HSE06. The band gap in HSE06 is 4.00 eV, and without phonons nothing is absorbed between the two.", "The transition across r²SCAN+rVV10's least direct gap, at Γ, is forbidden or nearly so: its Kane energy 2|p|²/m is under 0.01 eV. The first transition at that point whose mean Kane energy is 1 eV or more lies 0.20 eV higher.", "Some polarisation reaches 1 per μm at 4.07 eV, and at 4.21 eV all of them do, a spread of 0.14 eV. By axis, it is first reached at 4.09 eV along a, 4.21 eV along b and 4.07 eV along c.", "Up to 11 eV, the mean ε₂, smoothed by 0.1 eV, has 5 peaks, of which the lowest in energy and the most prominent are 5.3 at 4.4 eV, 3.7 at 6.5 eV, 2.3 at 7.4 eV and 3.3 at 9.4 eV."]}, "run_times": {"this_property": ["HSE06 single point with band energies (50 atoms, 16 k-points, bands at 5 k-points): 61 s on 16 vCPUs (Intel Xeon).", "r²SCAN+rVV10 single point with independent-particle optics (50 atoms, 30 k-points, 234 bands, k·p interpolation between the k-points): 59 s on 16 vCPUs (Intel Xeon).", "r²SCAN+rVV10 single point with independent-particle optics (50 atoms, 30 k-points, 1 k-point for the optics, 74 empty bands): 27 s on 16 vCPUs (Intel Xeon).", "Together these used 39 vCPU-minutes."]}}